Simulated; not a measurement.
{"film": "amorphous In–Ga–Zn oxide (In:Ga:Zn = 1:4:1)", "defect": "one added H", "method": "Plane-wave PAW DFT in VASP 6.6.1, with the potentials In_d, Ga_d_GW, Zn, O and H, at 450 eV, in a periodic amorphous cell of about 72 metal atoms, made self-consistent at the one k-point (¼, ¼, ¼). Each run begins with a rough one in PBEsol, which in a charged cell gives a BRMIX warning, as it starts from neutral atoms. Every run is a single point at a structure that r²SCAN relaxed in our DFT code, in a cell that a learned potential had quenched. A defect's structure is a minimum from a search about one site. It needn't be the lowest there, nor its charge the stable one. The cell has one defect for about 100 O, and a uniform background cancels any charge. Its O are matched to the perfect film's by the least movement, which also names any vacant site, and a distance from the defect is from the nearest of that site and its H. r²SCAN and LAK are meta-GGAs, and HSE06 is a screened hybrid. A shift is a core electron's binding energy, as XPS sees it, less its element's mean in the perfect cell. An initial-state shift has no hole, and is that of the depth of r²SCAN's 1s level, for the metals too. A shift with the hole comes from the cost in total energy of taking an electron from one atom's O 1s, In 3d, Ga 2p or Zn 2p shell and out of the cell, while the valence electrons relax, without spin, and the atoms and the other core electrons are held. That cost less the 1s level's depth is set against its mean over eight O, or two atoms of that metal, drawn at random from the perfect cell, and the difference is added to the initial-state shift. A defect's cell is aligned with the perfect one on the levels of the half of the atoms that lie furthest from the defect. The atoms described are any hydroxyl's O, the nearest metal to any H on metal and, where electrons are trapped, the nearby metal or pair of metals whose spheres gain most s electrons in r²SCAN. Beside an H, those must also match the metals that hold the electrons in our DFT code. If that leaves no O or no metal, the most changed one is added, which is that within 4 Å whose 1s level the defect moves most, up or down. In, Ga and Zn count as bonded to O within 2.65, 2.35 and 2.5 Å, and to H within 2.45, 2.2 and 2.25, and H to O within 1.3.", "film's_making": "The film is modelled by 8 cubic, periodic and stoichiometric cells of 174 atoms, with no surface and no hydrogen of their own. A learned potential cooled each from a melt, at 10 K/ps from 1,900 to 700 K, at no pressure. r²SCAN relaxed the cells to zero pressure, though a cube keeps a shear stress of about 1 GPa, and aged them: it put a vacancy (neutral, and +2) or a proton at each O, or a hydride beside each metal atom, relaxed, undid that and relaxed again, and kept any form that was over 0.04 eV lower with no O–O or metal–metal bond. A wider search can still find lower ones. A sputtered or ALD film isn't made so, and its structure may differ.", "known_errors": "An initial-state shift can have the wrong sign beside a defect: in our first 450 or so defects, r²SCAN's hole added 0.4 to 1.0 eV at a hydroxyl, and took 0.3 to 1.0 eV from a metal with trapped electrons, 0.2 ± 0.1 from a hydride's metal and 0.1 ± 0.2 from an O beside a vacancy. Beside a charged defect that was alone, with no free carriers, the shifts would be roughly 0.2 eV higher for each positive charge and lower for each negative one, which can be 100% of them, and that isn't added. The few drawn atoms leave the zero of the shifts with a hole unsure by about 0.04 eV, or 8% of a shift of 0.5 eV. In five defects' cells, a cutoff of 600 eV or four k-points moved r²SCAN's shifts by at most 0.01 eV, or 2% of their mean size. Between gases, such shifts were within about 5% of those of PySCF with all electrons, though each metal had only two or three gases. No larger cell was tried, and no second code has repeated a film.", "lab_check": "Against hydroxyls' measured O 1s shifts in eight crystalline hydroxides and oxyhydroxides, r²SCAN's were 14% (0.16 eV) off on average, mostly too small, which passes our bar of 25%. LAK's and HSE06's were 12% off. In amorphous InGaZnO₄, ZnGa₂O₄ and ZnAl₂O₄, seven separations of O 1s from a metal's line, less the same in that metal's own oxide, were 92% (0.23 eV) off in r²SCAN, which misses that bar, though the sources themselves scatter by 0.1 to 0.3 eV. The shifts of metal–metal bonds in GaSe and InSe had the right sign and were 33% too small, but are too few for a test. No shift at a vacancy or a hydride was checked.", "series": "XPS shifts: added H atoms in amorphous In–Ga–Zn oxide (In:Ga:Zn = 1:4:1)", "cell": {"name": "cell 6, site 145", "atoms_with_no_defect": "In12 Ga48 Zn12 O102", "side_Å": 13.08, "film's_density_g/cm³": 5.53}, "charge": "−1", "hydrogen_is": "H on metal", "atoms_within_4_Å_of_the_defect_or_described_below,_by_their_numbers_in_this_cell,_xyz_in_Å": "H 174: 0.00 0.00 0.00; Ga 35: -1.59 -0.29 0.40; Zn 63: 0.85 0.91 -1.45; O 83: -1.32 -1.78 -1.08; Ga 56: 0.46 -2.16 -1.22; O 95: -1.57 1.26 1.58; O 115: 0.39 -0.92 2.36; Ga 23: -0.01 0.86 2.49; O 92: 2.38 1.18 -0.11; O 132: 1.98 -1.03 -1.52; O 123: -2.51 0.71 -0.97; O 119: -0.10 2.63 -1.08; O 82: -0.47 0.10 -2.86; Ga 29: 1.69 -2.00 1.77; Ga 15: -1.91 2.44 -0.92; Ga 47: -2.17 -0.49 -2.41; O 157: 1.23 -3.09 0.29; Ga 41: 3.31 -0.34 -0.40; O 145: -2.83 -1.22 1.39; O 102: 1.30 2.23 2.42; O 78: 3.27 -1.18 1.26; Ga 53: 2.76 2.26 1.33", "about_this_form": ["This form came from a search for H on metal, which usually isn't the lowest at this charge: in r²SCAN a hydroxyl beside a metal–metal bond is often lower."], "atoms": [{"line": "O 1s of atom 115", "is": "the most changed O within 4 Å", "neighbours_(and_how_many_O_each_metal_has)": "Ga at 1.80 Å (4 O), Ga at 1.83 Å (4 O)", "from_the_defect_Å": 2.56, "in_the_perfect_film": "Ga at 1.82 Å (4 O), Ga at 1.85 Å (4 O)", "moved_from_there_Å": 0.56, "initial-state_shift_in_r²SCAN_eV": -0.66, "of_which_the_change_from_the_perfect_film_eV": -0.54, "shift_with_the_hole_eV": {"r²SCAN": -0.72, "LAK": -0.69, "HSE06": -0.75}}, {"line": "Ga 2p of atom 35", "is": "the nearest metal to an H on metal", "neighbours": "O at 1.84, 1.92, 1.95 and 2.11 Å; H at 1.66 Å; nearest metal Ga at 2.86 Å", "from_the_defect_Å": 1.66, "in_the_perfect_film": "O at 1.80, 1.85, 1.88 and 1.98 Å; nearest metal Ga at 2.89 Å", "moved_from_there_Å": 0.18, "initial-state_shift_in_r²SCAN_eV": -0.32, "of_which_the_change_from_the_perfect_film_eV": -0.09, "shift_with_the_hole_eV": {"r²SCAN": -0.55, "LAK": -0.52, "HSE06": -0.57}}], "other_atoms_within_4_Å": {"columns": "the atom (and its neighbours), its distance from the defect in Å, its initial-state shift in r²SCAN, and the change in that from the perfect film, in eV", "rows": ["Zn 63 (5 O and 1 H, was 5 O) 1.91 -0.26 -0.14", "O 83 (Ga3) 2.47 -0.41 -0.50", "Ga 56 (4 O) 2.53 0.47 0.02", "O 95 (InGa2, was Ga3) 2.56 -0.73 -0.23", "Ga 23 (4 O) 2.63 -0.47 -0.16", "O 92 (Ga2Zn) 2.66 -0.63 -0.25", "O 132 (Ga2Zn2) 2.70 0.36 -0.13", "O 123 (Ga3) 2.78 -0.10 0.29", "O 119 (Ga2Zn) 2.84 -0.06 0.11", "O 82 (InGaZn) 2.90 -0.67 -0.18", "Ga 29 (4 O) 3.16 -0.07 -0.18", "Ga 15 (4 O, was 5 O) 3.23 0.11 0.13", "Ga 47 (5 O) 3.28 -0.12 -0.02", "O 157 (Ga3) 3.34 0.59 -0.10", "Ga 41 (4 O) 3.36 -0.17 -0.13", "O 145 (Ga3) 3.38 -0.46 -0.15", "O 102 (Ga2Zn) 3.54 -0.14 -0.09", "O 78 (Ga3) 3.70 0.35 -0.07", "Ga 53 (4 O) 3.80 -0.14 -0.03"]}, "initial-state_shifts_in_r²SCAN_of_the_cell's_102_O": {"mean_change_from_the_perfect_film_of_the_12_within_4_Å_eV": -0.15, "greatest_eV": {"here": 0.79, "at_the_same_sites_in_the_perfect_film": 0.88}, "number_over_+0.8_eV": {"here": 0, "at_the_same_sites_in_the_perfect_film": 1}}, "rough_addition_to_the_shifts_beside_the_defect_if_it_were_alone,_with_no_background_or_free_carriers,_as_a_point_charge_in_the_film's_calculated_static_permittivity_eV": -0.21, "mean_seconds_for_one_hole_on_16_vCPUs,_with_the_last_two_starting_from_r²SCAN's_orbitals": {"the start in PBEsol": 311, "r²SCAN": 499, "LAK": 447, "HSE06": 2920}, "run_times": ["r²SCAN ground state, with core levels and field gradients, in VASP, 2 runs (174 to 175 atoms): 552 to 579 s each on 16 vCPUs (Intel Xeon).", "single points with a core hole in r²SCAN, then LAK, then HSE06, in VASP, 2 runs (175 atoms): 3,744 to 4,613 s each on 16 vCPUs (AMD EPYC, Intel Xeon).", "LAK ground state, with core levels and field gradients, in VASP (175 atoms): 1,286 s on 16 vCPUs (AMD EPYC).", "HSE06 ground state, with core levels and field gradients, in VASP (175 atoms): 3,376 s on 16 vCPUs (AMD EPYC)."]}